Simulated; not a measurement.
{"formula": "ZnMnP2O7", "space_group": "P2_1/c", "property": "band gap", "method": {"name": "HSE06, without phonons or spin–orbit coupling", "program": "dft"}, "notes": ["Excitations within a partly filled d shell can absorb light far below this gap.", "Coordinates of k are in the reciprocal axes of the conventional cell.", "The remaining notes are on the crystal's structure and ground state.", "r²SCAN+U can choose the wrong magnetic order, or give one to a crystal that really has none."], "values": {"band_gap_eV": 4.94, "gap_type": "indirect", "valence_top_at": "zone-boundary point k = (0.5, 0, 0)", "conduction_bottom_at": "Γ", "least_direct_gap_eV": 5.07, "least_direct_gap_at": "Γ", "sizes_of_the_largest_moments_within_atomic_spheres_μB": {"Mn": 4.25}}, "structure": {"cell": {"a": 7.05, "b": 8.489, "c": 9.085, "beta": 112.68}, "sites": [["Zn", "4e", 0.1975, 0.0603, 0.3154], ["Mn", "4e", 0.2637, 0.068, 0.8946], ["P", "4e", 0.0315, 0.7199, 0.9682], ["P", "4e", 0.4356, 0.7362, 0.2549], ["O", "4e", 0.0115, 0.0887, 0.6547], ["O", "4e", 0.0445, 0.6182, 0.3985], ["O", "4e", 0.1235, 0.2248, 0.4519], ["O", "4e", 0.2494, 0.6728, 0.0983], ["O", "4e", 0.3817, 0.24, 0.296], ["O", "4e", 0.3809, 0.6047, 0.7987], ["O", "4e", 0.466, 0.61, 0.3813]], "relaxed_in": "r²SCAN+U (U = 1.7 eV on Mn)", "starting_structure": "a calculated one from the Materials Project"}, "ground_state": {"method": "r²SCAN+U", "program": "dft", "energy_above_hull_meV_per_atom": 0, "band_gap_eV": 3.81, "magnetic_order": "antiferromagnetic"}, "notes_on_the_results": {"on_the_method": {"known_error": "We have no test on such salts of divalent manganese, and in our tests on ten ionic halides without moments, to which it gave 4 to 6 eV, HSE06 was 1.1 to 2.6 eV narrower than the measured band gap."}}, "run_times": {"this_property": ["HSE06 single point with band energies (44 atoms, 12 k-points, bands at 6 k-points, spin-polarised): 71 s on 16 vCPUs (AMD EPYC)."]}}